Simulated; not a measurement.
{"formula": "FeRu4Ir4", "space_group": "I4/mmm", "property": "magnetocrystalline anisotropy and orbital moments", "method": {"name": "r²SCAN with spin–orbit coupling, in the projected form, by second variation, summed by tetrahedra", "program": "dft", "known_error": "On 20 ferromagnetic metals in our tests, given their measured structures and orders, it had the measured easy direction for 16 and the anisotropy constant within a factor of two for 10, but another order can reverse its sign. r²SCAN has no unique form for spins that can tilt. On 60 random magnets with small cells, in the DFT code but with smearing, older PAW data and coarser k-meshes, the spin–orbit part in its multicollinear form, which we trust less, differed from the projected form's by a median of 21%, and had the other sign for 6. In the projected form, second variation came within 10% of self-consistent runs for 56 of the 58 of those that had both."}, "notes": ["With so heavy an element, second variation can be a third off a self-consistent result.", "The anisotropy is for 0 K, and includes the dipolar energy. We haven't tested the orbital moments against measurements.", "The remaining notes are on the crystal's structure and ground state.", "r²SCAN puts the magnetic metals Cr, Fe and Co too low in energy beside many of their compounds, so one that has been made can seem unstable, most of all where that element is among its competing phases.", "r²SCAN can give a metal moments that are too large, or that the real one lacks, and can choose the wrong order."], "values": {"anisotropy_constant_MJ_per_m3": -1.54, "anisotropy_energy_meV_per_magnetic_atom": -1.2, "easy_plane_at_right_angles_to": "c", "direction_is_clear_of_the_k_point_error": true, "spin_magnetisation_T": 0.19, "orbital_moments_μB": {"spins along c": {"Fe": 0.097, "Ru": 0.007, "Ir": 0.014}, "spins along [110]": {"Fe": 0.099, "Ru": 0.009, "Ir": 0.01}}}, "structure": {"cell": {"a": 8.064, "c": 3.795}, "sites": [["Fe", "2a", 0, 0, 0], ["Ru", "8i", 0.338, 0, 0], ["Ir", "8h", 0.3324, 0.3324, 0]], "relaxed_in": "r²SCAN", "starting_structure": "a calculated one from the Alexandria database"}, "ground_state": {"method": "r²SCAN", "program": "dft", "energy_above_hull_meV_per_atom": 83, "magnetic_order": "ferromagnetic"}, "notes_on_the_results": {"notes": ["Spin–orbit coupling is added to the collinear state by second variation. In r²SCAN the spin moments within atomic spheres are Fe 2.99, Ru −0.12, Ir −0.09 μB.", "The spins lie in the plane at right angles to c. Along c they cost 1.19 meV per magnetic atom more, so K = −1.54 MJ/m³, to within about 0.08 from the k-points and how they are summed.", "In meV per magnetic atom, the energy along [110] less that along c is made of −1.31 from spin–orbit coupling in second variation with smearing, +0.11 from removing the smearing and +0.02 from the dipolar fields between the atoms (without a sample's shape). Half the change in each element's spin–orbit energy is Fe −0.26, Ru −0.03, Ir −1.20. That splits what two elements cause together equally between them, and would add up to the first part if second order were exact.", "Orbital moments are means over a site's atoms, projected on orthogonalised (Löwdin) atomic orbitals, in second variation, and positive where parallel to the atom's spin.", "The anisotropy field 2|K|/M would be 20.8 T, but no field, magnetic hardness or energy product is given as a value where μ₀M is under 0.2 T.", "The dipolar part is summed over the spin density of the run without spin–orbit coupling. It leaves out each atom's field on itself, taking an atom to be all the points that lie nearest to it.", "In its projected form, r²SCAN sees the spin density only along the direction that is being tested, so a tilt of the spins away from that direction has no exchange field.", "The finest k-mesh has 9,720 points. The directions' energies are summed on it by tetrahedra, which have no smearing but converge more slowly with the k-mesh. The density, the spin and orbital moments and the elements' shares have a Gaussian smearing of 0.1 eV. The PAW data and the cutoff, of 627 eV, are the defaults of the DFT code."]}, "run_times": {"this_property": ["r²SCAN single point (9 atoms, 360 k-points, spin-polarised): 35 s on 4 vCPUs (Intel Xeon).", "NumPy and SciPy, dipolar sum over the spin density: 8 s on 4 vCPUs (Intel Xeon).", "r²SCAN single point with force-theorem magnetic anisotropy, continued from the converged state, 2 runs (9 atoms, 360 k-points, spin-polarised): 4.9 min (2,880-point k-mesh for the non-self-consistent bands) and 11 min (9,720-point k-mesh for the non-self-consistent bands) on 4 vCPUs (Intel Xeon).", "Together these used 65 vCPU-minutes."]}}